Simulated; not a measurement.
{"formula": "AmB2O4Cl", "space_group": "P-1", "property": "Bader charges", "method": {"name": "r²SCAN, with Bader's analysis of the density", "program": "our DFT code", "known_error": "In our tests on over 100 crystals, our DFT code's and VASP's mean charges of an element differed by 0.01 e in the median, and by about 0.3 e at most, in perchlorates, where our DFT code's match a calculation with all the electrons."}, "notes": ["Sites are numbered by element in the order of the structure's list, and are given only where an element's atoms differ by 0.05 e or more.", "A Bader charge is not an oxidation state: in a salt it's usually smaller, and in an alloy it also counts how the atoms share the space.", "Our own script averages the atoms' charges, and gives any maximum of the density on a bond between two like atoms of a non-metal or metalloid to those atoms.", "The values leave out spin–orbit coupling.", "The remaining notes are on the crystal's structure and ground state.", "Nearly all the compounds of Am from which the hull is built are copies of like elements' compounds, so a missing competing phase is likelier than usual.", "A partly filled 5f shell has several states in r²SCAN, and a calculation can end in one that is up to 0.1 eV per atom above the lowest, with another gap and another ranking of the magnetic orders. In our tests against measurement, r²SCAN bound trivalent americium too weakly, by about 0.8 eV for each Am atom, and tetravalent by 0.4. So it can make americium divalent where it really isn't.", "The ground state's moments on americium are the spins alone, without the orbital moments that spin–orbit coupling brings. In trivalent americium, the usual kind, the orbital moment cancels the spin, so americium may really have no moment.", "r²SCAN puts the filled 5f levels of americium too high and the empty ones too low, so the real gap may be much wider than r²SCAN's, as it was by 1.5 to 2 eV in our tests of three dioxides.", "With spin–orbit coupling a gap in r²SCAN is usually too narrow, so it needn't be nearer the real one than the gap without.", "r²SCAN can choose the wrong magnetic order, or give one to a crystal that really has none."], "caution": "The crystal's structure or ground state is in some doubt; see the notes after the results.", "structure": {"cell": {"a": 4.189, "b": 6.533, "c": 8.037, "alpha": 82.52, "beta": 87.98, "gamma": 71.72}, "sites": [["Am", "2i", 0.2108, 0.0369, 0.2204], ["B", "2i", 0.1733, 0.3457, 0.8515], ["B", "2i", 0.431, 0.4388, 0.1967], ["O", "2i", 0.093, 0.4646, 0.1737], ["O", "2i", 0.169, 0.1473, 0.9185], ["O", "2i", 0.369, 0.7648, 0.7843], ["O", "2i", 0.4886, 0.3697, 0.8163], ["Cl", "2i", 0.1366, 0.2037, 0.5422]], "relaxed_in": "r²SCAN", "starting_structure": "a guess, made by putting other elements into another crystal's structure, with its cell estimated from like compounds, by learned potentials and a fit to DFT's volumes"}, "values": {"mean_charges_e": {"Am": 2.21, "B": 2.43, "O": -1.58, "Cl": -0.73}, "charges_of_unlike_sites_e": {"O1": -1.64, "O2": -1.54, "O3": -1.52, "O4": -1.64}, "mean_basin_volumes_Å3": {"Am": 17.6, "B": 1.5, "O": 13.7, "Cl": 27.9}}, "ground_state": {"method": "r²SCAN", "program": "our DFT code", "energy_above_hull_meV_per_atom": 16, "magnetic_order": "ferromagnetic", "kind_of_order_is_decided_in_this_method": false}, "notes_on_the_results": {"notes": ["The remaining notes are on the crystal's structure and ground state.", "The magnetic order is undecided, since the lowest states are too close to rank with confidence."]}, "run_times": {"this_property": ["Our DFT code, r²SCAN single point with Bader charges (16 atoms, 216 k-points, spin-polarised): 33 s on 16 vCPUs (AMD EPYC)."]}}